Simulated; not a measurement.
{"formula": "Tl3Mg2NpSe6", "space_group": "C2/m", "property": "effective masses", "method": {"name": "r²SCAN+rVV10 without spin–orbit coupling or phonons, as the bare bands' conductivity masses, averaged over each edge's carriers at 300 K", "program": "The DFT code and BoltzTraP2 26.3.1", "known_error": "We have no test on magnets or on f bands, whose masses depend strongly on the functional."}, "notes": ["A carrier's mass is the harmonic mean over directions.", "The distance to the next band is the least at one k-point, among the states within 0.1 eV of the edge.", "The moments are held in their order, which a real crystal may have lost at 300 K. Another order, even of nearly the same energy, can halve or double a heavy mass.", "In reality an actinide's 5f bands are much changed by spin–orbit coupling and by correlation, which are left out, so the figures for any edge that is made of them are only a rough guide.", "The remaining notes are on the crystal's structure and ground state.", "A partly filled 5f shell has several states in r²SCAN, and a calculation can end in one that is up to 0.1 eV per atom above the lowest, with another gap and another ranking of the magnetic orders.", "The ground state's moments on neptunium are the spins alone, without the orbital moments that spin–orbit coupling brings. The real moments on neptunium, and their order, may be quite different, or they may vanish.", "r²SCAN puts the filled 5f levels of neptunium too high and the empty ones too low, so the real gap may be much wider than r²SCAN's. The ground state leaves out spin–orbit coupling, which may narrow or close its gap.", "r²SCAN+rVV10 can choose the wrong magnetic order, or give one to a crystal that really has none."], "values": {"electron_mass_mₑ": 2.1, "electron_masses_by_direction_mₑ": {"at 12° from the normal to the ab plane": 1.2, "along b": 2.0, "at 12° from a": 10}, "electron_density_of_states_mass_mₑ": 4.7, "effective_density_of_conduction_states_at_300_K_per_cm3": 2.5e+20, "distance_to_the_next_conduction_band_of_its_spin_eV": 0.26, "hole_mass_mₑ": 1.2, "hole_masses_by_direction_mₑ": {"along c": 0.75, "along b": 1.7, "normal to the bc plane": 1.7}, "hole_density_of_states_mass_mₑ": 3.2, "effective_density_of_valence_states_at_300_K_per_cm3": 1.4e+20, "distance_to_the_next_valence_band_of_its_spin_eV": 0.07}, "structure": {"cell": {"a": 6.953, "b": 11.942, "c": 7.978, "beta": 107.17}, "sites": [["Tl", "2a", 0, 0, 0], ["Tl", "4g", 0, 0.3333, 0], ["Mg", "4h", 0, 0.164, 0.5], ["Np", "2d", 0, 0.5, 0.5], ["Se", "4i", 0.2341, 0, 0.7044], ["Se", "8j", 0.2315, 0.3335, 0.6992]], "relaxed_in": "r²SCAN+rVV10", "starting_structure": "a calculated one from the Alexandria database"}, "ground_state": {"method": "r²SCAN+rVV10", "program": "dft", "energy_above_hull_meV_per_atom": 53, "magnetic_order": "antiferromagnetic"}, "notes_on_the_results": {"notes": ["The magnetic cell is twice as large as the crystal's primitive cell. That folds the bands, so the next band can be the same one, brought from another wavevector."]}, "run_times": {"this_property": ["r²SCAN+rVV10 single point with band energies, 3 runs (24 atoms, 147 k-points, bands at 30 k-points, spin-polarised): 7.8 to 13 min each on 32 vCPUs (Intel Xeon), summing to 30 min.", "r²SCAN+rVV10 single point with band energies, 8 runs (24 atoms, 147 k-points, spin-polarised): from 3.1 min (bands at 30 k-points) to 8.5 min (bands at 320 k-points) on 16 vCPUs (Intel Xeon), summing to 42 min.", "BoltzTraP2, band interpolation and Boltzmann transport (24 atoms, 14 bands, 578 irreducible k-points): 13 s on 4 vCPUs (AMD EPYC).", "Together these used 27 vCPU-hours."]}}